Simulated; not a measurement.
{"formula": "GeSi", "space_group": "F-43m", "property": "a dopant's or impurity's charge states, levels and formation energy", "of": {"defect": "Fe on Ge's site"}, "series": ["Guests on Ge's site in GeSi (F-43m)", "Fe on Ge's site in different crystals"], "results": {"r²SCAN": {"method": {"name": "r²SCAN supercell at one k-point, searched from several starting structures in PBEsol, corrected for its size, and set against HSE06's band edges, with the energies of the states that are stable or nearly so from a larger supercell of 128 atoms at four k-points", "program": "VASP 6.6.1 for the supercells and the alignment of the band edges, and our DFT code for the host's permittivities, gap in HSE06 and competing phases, with our own scripts for the search, the relaxations and the size correction", "known_error": "As it's run here, against 45 measured levels of 3d metals on a site (19 in Si or Ge), this method was 0.21 eV off on average, or 17% of the gap (101% at worst), and mostly too high, where guessing mid-gap is 24% off. Any that it didn't find in the gap (8) count as at its edge. That missed our pass mark, since it often mistook the change from one guest to another. As it's run here, 30 levels of 3d metals were 0.19 eV from measured ones on average, or 22% of their mean depth, and mostly too high. Any that it didn't find in the gap (1) count as at its edge. The tests of the method as it's run here weren't blind: the calculation, and our rules for which values count, were refined after results on those cases had been seen, though nothing was fitted to them. With earlier builds and no larger supercell, a blind test passed our mark on 28 levels of Ti to Cu, nearly all in tetrahedral semiconductors, whose depths were 0.18 eV from measured ones on average (21% of the mean depth), though both in gaps of over 3.5 eV were 0.8 eV too high. Formation energies were checked only for 8 interstitial 3d metals in Si, and were 0.43 eV (16%) from measured ones on average, and mostly too low.", "formation_energies": "They are VASP's, all raised by 0.08 eV, which is our DFT code's difference from it on single points at a charge of 0, each with its own elements. That is because VASP's PAW files here are lighter."}, "values": {"host_band_gap_in_HSE06_eV": 1.09, "stable_charges": [0, -1, -2], "further_charges_may_be_stable": true, "transition_levels": [{"charges": "0/-1", "below_conduction_band_eV": 0.52}, {"charges": "-1/-2", "below_conduction_band_eV": 0.11}], "formation_energy_with_fermi_level_at_valence_band_top_eV": {"0": 3.21, "-1": 3.79, "-2": 4.77, "-3": 6.39}, "formation_energy_with_fermi_level_in_mid_gap_eV": 3.21, "growth_for_these_energies": {"favours_the_defect": "most", "chemical_potentials_from_elements_at_0_K_eV": {"Fe": -0.84, "Ge": 0.0}, "in_equilibrium_with": ["the phases into which the crystal would decompose, in its place", "elemental Ge", "elemental Si", "solid FeSi₂ from the Materials Project"]}, "capture_of_a_carrier": {"check_of_the_relaxation_energy": {"method": "r²SCAN in VASP, on its own structures, corrected for each cell's size", "in_the_first_supercell_at_one_k_point_eV": 0.21, "in_128_atoms_with_four_k_points_eV": 0.07, "note": "With those four the defect's level is a partly filled band, which can hide a real Jahn–Teller distortion, so that cell's value may itself be too low."}, "doubt": "In r²SCAN a larger supercell with four k-points makes the relaxation energy 67% lower. With those four the defect's level is a partly filled band, which can hide a real Jahn–Teller distortion, so that cell's value may itself be too low. Neither cell's value is known to be right. This capture's own is the first cell's, so it and the distance, Huang–Rhys factor, barrier and emission that go with it can't be trusted. The zero-phonon line doesn't depend on it.", "charge_before": -1, "captures": "hole", "relaxation_energy_eV": 0.21, "mean_phonon_energy_meV": null, "huang_rhys_factor": null, "classical_barrier_to_nonradiative_capture_eV": null, "emission_peak_if_radiative_eV": null, "emission_width_at_300_K_eV": null}}, "bader_charges": {"method": "Bader's partition of r²SCAN's density in our DFT code, on VASP's structures and spins, in units of e. They are usually much smaller than formal charges.", "by_the_cell's_charge": {"0": {"guest": -0.3, "atom_that_it_replaces": -0.35, "nearest_neighbours": [{"element": "Si", "count": 4, "mean_charge": 0.32, "in_the_perfect_crystal": 0.35}]}, "−1": {"guest": -0.28, "atom_that_it_replaces": -0.35, "nearest_neighbours": [{"element": "Si", "count": 4, "mean_charge": 0.34, "in_the_perfect_crystal": 0.35}]}, "−2": {"guest": -0.22, "atom_that_it_replaces": -0.35, "nearest_neighbours": [{"element": "Si", "count": 4, "mean_charge": 0.35, "in_the_perfect_crystal": 0.35}]}}}, "second_code": {"method": "Our DFT code repeated the stable states in r²SCAN as single points on VASP's structures and spins, with its own PAW files and its own energies of the elements. It then searched each for a lower electronic state, with the spin free and the atoms held. The structures, the band edges, any change in a larger supercell and any hydrogen-like estimate are taken from the first calculation, so those aren't checked.", "levels_above_valence_band": {"(−1/−2)": {"difference_as_percent_of_the_gap": -1.6}}, "formation_energy_from_the_elements_in_mid_gap": {"VASP_eV": 2.28, "dft_eV": 2.37, "difference_as_percent": 3.6}, "search_by_charge": {"0": "It found no state more than 0.05 eV lower.", "−1": "It found no state more than 0.05 eV lower.", "−2": "It found no state more than 0.05 eV lower."}}, "g0w0": {"method": "Our DFT code ran G₀W₀ from r²SCAN, without spin–orbit coupling, on the host's own cell, with a k-mesh of 4×4×4, and on the defect's closed shells, with the supercell's 54 sites and one k-point. A closed shell's quasiparticle gives the level with the atoms held, and our own code corrects that for the cell's size, taking its charge as a point. VASP's energy of the relaxation that follows is added where an electron leaves, and subtracted where one arrives. A level that takes several electrons at once is the mean of its steps. These levels weren't converged in the cell's size or checked against measurements, and a d or f level can depend strongly on the functional from which G₀W₀ starts.", "host's_gap_eV": 1.18, "levels": {"(0/−1)": {"r²SCAN's_level_as_percent_of_HSE06's_gap": 53, "as_percent_of_its_gap": 70, "steps": [{"from_charge": 0, "to_charge": -1, "G₀W₀'s_level_with_the_atoms_held_eV": 0.81, "r²SCAN's_relaxation_energy_eV": 0.2, "change_in_a_larger_supercell_eV": 0.22}]}}}}, "HSE06": {"method": {"name": "HSE06 supercell at one k-point, with the atoms relaxed from where r²SCAN left them after a search in PBEsol, and also from where the other hybrid did, and corrected for its size, with r²SCAN's changes of energy in a larger supercell of 128 atoms at four k-points", "program": "Our DFT code, after the semilocal runs in VASP 6.6.1, with our own scripts for the search, the relaxations and the size correction", "known_error": "As it's run here, against 45 measured levels of 3d metals on a site (19 in Si or Ge), this method was 0.18 eV off on average, or 16% of the gap (101% at worst), where guessing mid-gap is 24% off. Any that it didn't find in the gap (7) count as at its edge. That missed our pass mark, since it often mistook the change from one guest to another. As it's run here, 30 levels of 3d metals were 0.18 eV from measured ones on average, or 21% of their mean depth. Any that it didn't find in the gap (5) count as at its edge. The tests of the method as it's run here weren't blind: the calculation, and our rules for which values count, were refined after results on those cases had been seen, though nothing was fitted to them."}, "values": {"host_band_gap_eV": 1.09, "stable_charges": [0, -1, -2], "further_charges_may_be_stable": true, "transition_levels": [{"charges": "0/-1", "below_conduction_band_eV": 0.47}, {"charges": "-1/-2", "below_conduction_band_eV": 0.3}], "capture_of_a_carrier": {"charge_before": -1, "captures": "hole", "relaxation_energy_eV": 0.07, "mean_phonon_energy_meV": null, "huang_rhys_factor": null, "classical_barrier_to_nonradiative_capture_eV": null}}}, "DD-RSH-CAM": {"method": {"name": "DD-RSH-CAM supercell at one k-point, with the atoms relaxed from where r²SCAN left them after a search in PBEsol, and also from where the other hybrid did, and corrected for its size, with r²SCAN's changes of energy in a larger supercell of 128 atoms at four k-points", "program": "Our DFT code, after the semilocal runs in VASP 6.6.1, with our own scripts for the search, the relaxations and the size correction", "known_error": "As it's run here, against 42 measured levels of 3d metals on a site (19 in Si or Ge), this method was 0.23 eV off on average, or 19% of the gap (89% at worst), where guessing mid-gap is 24% off. Any that it didn't find in the gap (7) count as at its edge. That missed our pass mark, since it often mistook the change from one guest to another. It gave no value for 3 more. As it's run here, 27 levels of 3d metals were 0.44 eV from measured ones on average, or 51% of their mean depth. We count that as a miss. Any that it didn't find in the gap (7) count as at its edge. It gave no value for 3 more, which may be the harder ones. The tests of the method as it's run here weren't blind: the calculation, and our rules for which values count, were refined after results on those cases had been seen, though nothing was fitted to them."}, "values": {"host_band_gap_eV": 1.01, "stable_charges": [0, -1, -2], "further_charges_may_be_stable": true, "transition_levels": [{"charges": "0/-1", "below_conduction_band_eV": 0.33, "doubt": "One of its states may have a widely spread carrier, so it is less sure"}, {"charges": "-1/-2", "below_conduction_band_eV": 0.25}]}}}, "formation_energy_from_the_elements_in_mid_gap": {"about": "The guest comes from its element at 0 K, and any atom that it replaces returns to its own, so no compound limits their chemical potentials. The Fermi level is in the middle of HSE06's gap, and each method has its own lowest charge there. The elements have r²SCAN's structures and magnetic orders in each method, but for weak moments and moves worth under 0.05 eV, and any change that r²SCAN found in a larger supercell is added in each, unless the notes on HSE06 say otherwise. Unless it's noted otherwise, the r²SCAN and rev-vdW-DF2 values are VASP's, shifted by our DFT code's difference from it on single points in r²SCAN. The HSE06 value comes from the same code and supercells as its levels, with no dispersion forces. The rev-vdW-DF2 value comes from single points in VASP on r²SCAN's structures and spins, at each charge within 0.5 eV of the lowest in r²SCAN. HSE06's and rev-vdW-DF2's formation energies haven't been checked against measurements. HSE06's value rests on elemental Fe, and a hybrid is poorly suited to a magnetic metal.", "r²SCAN": {"program": "VASP, shifted towards our DFT code", "charge": 0, "energy_eV": 2.37}, "HSE06": {"program": "our DFT code", "charge": 0, "energy_eV": 2.21, "by_charge_with_fermi_level_at_valence_band_top_eV": {"0": 2.21, "−1": 2.84, "−2": 3.63}}, "rev-vdW-DF2": {"program": "VASP, shifted towards our DFT code", "charge": 0, "energy_eV": 1.61}, "agreement": {"on_the_sign": "they agree", "spread_as_percent_of_the_mean_size": 37}}, "explaining_quantities": {"about": "These are for the first supercell, and the charges that came out stable, except those whose energy is only an estimate. Each functional relaxes from the last one's structure, and stops once it's predicted to gain under 8 meV more (16 in r²SCAN, after its first step), so distances may be a few hundredths of an Å off its own minimum, or still the last one's. One k-point can split bonds that should be equal, by as much as 6% for a soft centre in a narrow gap, and so a splitting of that size doesn't show a real distortion. A guest's move off its site may be false too. Orbitals are Kohn–Sham ones at the supercell's one k-point, which misses the band edges, and count from that functional's own valence-band top with no correction for the cell's charge, so they aren't transition levels. The nearest atoms needn't all be bonded.", "host_band_edges_on_r²SCAN's_structure_with_the_mean_potentials_aligned": {"r²SCAN": {"valence_band_top_eV": 0.0, "conduction_band_bottom_eV": 0.78}, "HSE06": {"valence_band_top_eV": -0.21, "conduction_band_bottom_eV": 0.89}}, "host_static_permittivity_in_r²SCAN_principal_values": [13.0, 13.0, 13.0], "r²SCAN": {"moments_and_shares": "within VASP's atomic spheres", "nearest_atoms_of_the_replaced_atom_Å": {"Si": [2.4, 2.4, 2.41, 2.4]}, "by_charge": {"0": {"nearest_atoms_Å": {"Si": [2.25, 2.25, 2.26, 2.26]}, "guest_off_its_site_Å": 0.08, "largest_move_of_a_host_atom_Å": 0.2, "the_cell's_moment_μB": 0, "highest_filled_orbital": {"eV": -0.36, "percent_on_the_guest": 12}, "lowest_empty_orbital": {"eV": 0.38, "percent_on_the_guest": 57}}, "-1": {"nearest_atoms_Å": {"Si": [2.23, 2.23, 2.23, 2.25]}, "guest_off_its_site_Å": 0.08, "largest_move_of_a_host_atom_Å": 0.22, "the_cell's_moment_μB": 1, "moment_on_the_guest_μB": 1.06, "highest_filled_orbital": {"eV": -0.16, "percent_on_the_guest": 39}, "lowest_empty_orbital": {"eV": 0.64, "percent_on_the_guest": 47}}, "-2": {"nearest_atoms_Å": {"Si": [2.21, 2.21, 2.24, 2.24]}, "guest_off_its_site_Å": 0.04, "largest_move_of_a_host_atom_Å": 0.24, "the_cell's_moment_μB": 2, "moment_on_the_guest_μB": 1.74, "highest_filled_orbital": {"eV": 0.29, "percent_on_the_guest": 41}, "lowest_empty_orbital": {"eV": 1.11, "percent_on_the_guest": 39}}}}, "HSE06": {"moments_and_shares": "Hirshfeld's and Voronoi's, in our DFT code", "nearest_atoms_of_the_replaced_atom_Å": {"Si": [2.4, 2.4, 2.41, 2.4]}, "by_charge": {"0": {"nearest_atoms_Å": {"Si": [2.38, 2.39, 2.41, 2.41]}, "guest_off_its_site_Å": 0.05, "largest_move_of_a_host_atom_Å": 0.08, "the_cell's_moment_μB": 4, "moment_on_the_guest_μB": 3.5, "highest_filled_orbital": {"eV": -0.29, "percent_on_the_guest": 15}, "lowest_empty_orbital": {"eV": 0.64, "percent_on_the_guest": 14}}, "-1": {"nearest_atoms_Å": {"Si": [2.36, 2.36, 2.37, 2.37]}, "guest_off_its_site_Å": 0.03, "largest_move_of_a_host_atom_Å": 0.09, "the_cell's_moment_μB": 3, "moment_on_the_guest_μB": 3.09, "highest_filled_orbital": {"eV": -0.09, "percent_on_the_guest": 17}, "lowest_empty_orbital": {"eV": 0.95, "percent_on_the_guest": 17}}, "-2": {"nearest_atoms_Å": {"Si": [2.33, 2.33, 2.35, 2.35]}, "guest_off_its_site_Å": 0.07, "largest_move_of_a_host_atom_Å": 0.11, "the_cell's_moment_μB": 4, "moment_on_the_guest_μB": 3.3, "highest_filled_orbital": {"eV": 0.38, "percent_on_the_guest": 14}, "lowest_empty_orbital": {"eV": 1.55, "percent_on_the_guest": 8}}}}, "DD-RSH-CAM": {"moments_and_shares": "Hirshfeld's and Voronoi's, in our DFT code", "nearest_atoms_of_the_replaced_atom_Å": {"Si": [2.4, 2.4, 2.41, 2.4]}, "by_charge": {"0": {"nearest_atoms_Å": {"Si": [2.42, 2.42, 2.46, 2.46]}, "guest_off_its_site_Å": 0.07, "largest_move_of_a_host_atom_Å": 0.12, "the_cell's_moment_μB": 4, "moment_on_the_guest_μB": 3.97, "highest_filled_orbital": {"eV": -0.29, "percent_on_the_guest": 14}, "lowest_empty_orbital": {"eV": 0.57, "percent_on_the_guest": 10}}, "-1": {"nearest_atoms_Å": {"Si": [2.4, 2.4, 2.43, 2.43]}, "guest_off_its_site_Å": 0.04, "largest_move_of_a_host_atom_Å": 0.08, "the_cell's_moment_μB": 3, "moment_on_the_guest_μB": 3.55, "highest_filled_orbital": {"eV": -0.06, "percent_on_the_guest": 15}, "lowest_empty_orbital": {"eV": 0.88, "percent_on_the_guest": 13}}, "-2": {"nearest_atoms_Å": {"Si": [2.38, 2.38, 2.39, 2.4]}, "guest_off_its_site_Å": 0.06, "largest_move_of_a_host_atom_Å": 0.06, "the_cell's_moment_μB": 4, "moment_on_the_guest_μB": 3.7, "highest_filled_orbital": {"eV": 0.38, "percent_on_the_guest": 12}, "lowest_empty_orbital": {"eV": 1.48, "percent_on_the_guest": 2}}}}}, "structure": {"host": {"relaxed_in": "r²SCAN", "relaxed_by": "our DFT code", "cell": {"a": 5.547}, "sites": [["Ge", "4a", 0, 0, 0], ["Si", "4c", 0.25, 0.25, 0.25]], "starting_structure": "a calculated one from the Materials Project"}, "defect_in_r²SCAN": {"supercell_vectors_Å": [[-8.32, 0.0, 8.32], [0.0, 8.32, 8.32], [-8.32, 8.32, 0.0]], "the_16_nearest_atoms_from_the_guest_by_charge_Å": {"0": [["Si", 1.27, 1.36, 1.27], ["Si", -1.27, 1.36, -1.27], ["Si", 1.33, -1.24, -1.34], ["Si", -1.34, -1.24, 1.33], ["Ge", 2.76, -2.68, 0.0], ["Ge", -0.01, -2.68, 2.76], ["Ge", -2.77, -2.68, -0.02], ["Ge", -0.01, -2.68, -2.77], ["Ge", 2.74, 0.11, 2.74], ["Ge", -2.75, 0.11, -2.75], ["Ge", 2.77, 0.1, -2.78], ["Ge", -2.78, 0.1, 2.77], ["Ge", -0.02, 2.83, 2.75], ["Ge", 2.75, 2.83, -0.02], ["Ge", 0.0, 2.83, -2.75], ["Ge", -2.75, 2.83, 0.01]], "-1": [["Si", 1.35, 1.13, 1.36], ["Si", 1.28, -1.33, -1.25], ["Si", -1.25, -1.33, 1.28], ["Si", -1.35, 1.17, -1.36], ["Ge", 2.76, 2.65, 0.03], ["Ge", -2.75, 2.66, -0.03], ["Ge", 0.03, 2.65, 2.76], ["Ge", -0.03, 2.67, -2.76], ["Ge", -2.74, -0.06, 2.76], ["Ge", 2.76, -0.06, -2.74], ["Ge", -2.73, -2.81, 0.02], ["Ge", 0.02, -2.81, -2.74], ["Ge", 2.75, -2.81, -0.01], ["Ge", 0.0, -2.81, 2.75], ["Ge", -2.79, -0.07, -2.79], ["Ge", 2.81, -0.08, 2.8]], "-2": [["Si", 1.21, -1.38, -1.23], ["Si", -1.22, -1.38, 1.22], ["Si", 1.3, 1.28, 1.31], ["Si", -1.3, 1.28, -1.31], ["Ge", 2.7, -0.06, -2.71], ["Ge", -2.71, -0.06, 2.71], ["Ge", 2.74, 0.01, 2.75], ["Ge", -2.76, 2.73, -0.04], ["Ge", 2.76, 2.73, 0.04], ["Ge", -0.04, 2.73, -2.77], ["Ge", -2.75, 0.01, -2.75], ["Ge", 0.03, 2.74, 2.77], ["Ge", 2.73, -2.8, -0.02], ["Ge", -2.74, -2.8, 0.01], ["Ge", -0.02, -2.81, 2.74], ["Ge", 0.01, -2.81, -2.75]]}}}, "notes": {"on all the methods": ["Charges from 0 to −4 were calculated, in a supercell of 54 atoms whose images lie 11.8 Å apart. There, at one mean-value k-point, away from Γ, VASP relaxed 36 defect structures with PBEsol, and then, with r²SCAN, the best at each charge that the defect held. A relaxation stops, often at its first step in the second functional, once it is predicted to gain under 4 meV more in the first or 8 meV in the second (16 after its first step), and that gain is counted. One that runs out of steps may have up to 50 meV left. The size correction (after Kumagai and Oba) uses a static permittivity of 13.0. Of the structures in PBEsol, 12 began from random distortions, at charges of 0, −1 and −2. Where PBEsol left other forms near the best there, the lowest few were relaxed in r²SCAN too. That stage found no clearly lower state that is counted. At the end the best structure was also tried with the net moment that a hybrid had found in a first pass: 4 μB at 0, 3 μB at −1 and 4 μB at −2. Each was relaxed in r²SCAN in the first supercell and, if it was sound there, in the larger one, which decides. At −1 and −2 it gave no clearly lower state that is counted in r²SCAN. At 0 it came to no usable end in r²SCAN.", "Only the nearest neighbours are listed, so longer bonds may be left out.", "Every value leaves out spin–orbit coupling, which in r²SCAN narrows the host's gap by 0.06 eV (7%).", "The host was relaxed with its symmetry kept. On a coarser k-mesh that both codes took, VASP's gap with the supercell's PAW files differs from our DFT code's in HSE06 by +0.009 eV (+0.9%), and in DD-RSH-CAM by +0.058 eV (+5.8%). The conduction-band bottom is set by our DFT code's gap, so depths below it from VASP's cells would change by as much against VASP's own.", "DD-RSH-CAM's share of exact exchange comes from the electronic permittivity in r²SCAN, and wasn't made self-consistent. Fitted to the screening in the random-phase approximation on r²SCAN's bands, its inverse range is 1.22 Å⁻¹.", "The search can still miss a lower structure. In 91 settled defects of a random sample, twelve further random starting structures at each charge that they held lowered the least energy at some Fermi level by over 0.1 eV in 11, in r²SCAN's first supercell. The median of those falls was 0.4 eV (17% of the gap), and the largest 1.9 eV. Counting unstable charges too, 27 of 424 states fell by over 0.1 eV. This record's values include no such further random structures.", "To scale any error here, 0.1 eV is 9.1% of this crystal's gap in HSE06. The tests and other runs of ours that the methods' notes cite mostly used earlier builds of the programs."], "on r²SCAN": ["At a charge of 0, −1 and −4, HSE06's search found another spin lower, by up to 0.89 eV. That may not have been run or counted in r²SCAN, so its energy there may be too high, and a level wrong or missing.", "Aligned by the mean electrostatic potential, HSE06's valence-band top lies 0.21 eV below r²SCAN's, and its conduction-band bottom 0.11 eV above r²SCAN's, whose gap is 0.78 eV with the supercell's settings. Unless it is said below, a deep level stays put while those edges move, so its depth changes by that edge's shift.", "With r²SCAN, VASP also relaxed the states that are stable or nearly so in a larger supercell, of 128 atoms whose images lie 15.7 Å apart, and corrected them likewise. That changed their energies by 0.00 eV at 0, +0.22 eV at −1 and +0.23 eV at −2. In that cell they and the perfect crystal were last relaxed with four k-points in place of one, which by itself changed their energies by up to 0.13 eV. The results include those changes, while the structures and the relaxation that follows a capture are the first cell's. Any other charge takes the change of the nearest one that was repeated. Counting from the valence-band top, the first cell alone gave (0/−1) at 0.36 eV; (−1/−2) at 0.97 eV. A still larger cell might move (0/−1) and the formation energy by up to as much again, either way.", "At a charge of −2, with two unpaired electrons and 82% of the atoms' spin on one Fe, it has 4 Si at 2.21 to 2.24 Å, where Ge had 4 Si at 2.40 Å. At a charge of −1, with one unpaired electron and 79% of the atoms' spin on one Fe, it has 4 Si at 2.23 Å, where Ge had 4 Si at 2.40 Å. At a charge of 0, it has 4 Si at 2.26 Å, where Ge had 4 Si at 2.40 Å.", "These energies put the crystal 14 meV per atom above its competing phases of other formulas, which is within the functional's error, so it is taken as level with them, which narrows the chemical potentials' range or fixes them.", "At a charge of −1 the defect can capture a hole from the valence-band top, which frees 0.58 eV. The atoms then move, by 2.5 amu^½ Å in mass-weighted distance, and give 0.21 eV to phonons. Any error in HSE06's gap passes into these energies. With the atoms held, the captured hole's level lies near its band as the supercell's own run has that, which needn't be at the edge from which these energies count. So it may be mixed with that band's states, which would weaken the forces, and the phonons' energy, the Huang–Rhys factor and any emission's width aren't settled. This isn't the light of a transition within Fe's own d or f shells, which wasn't calculated. In our tests of an earlier version of this method in GaN, emission peaks were 0.15 to 0.9 eV too low, or 4 to 26% of its gap. In r²SCAN a larger supercell with four k-points makes the relaxation energy 67% lower. With those four the defect's level is a partly filled band, which can hide a real Jahn–Teller distortion, so that cell's value may itself be too low. Neither cell's value is known to be right. This capture's own is the first cell's, so it and the distance, Huang–Rhys factor, barrier and emission that go with it can't be trusted. The zero-phonon line doesn't depend on it.", "Where Fe has a partly filled d or f shell, its levels are less sure, since r²SCAN misplaces such a shell. The spin isn't settled, since in the first supercell, with three unpaired electrons the charge of −1 lies only about 0.11 eV higher than with one; and with no unpaired electrons the charge of −2 lies only about 0.05 eV higher than with two. No run was made at a positive charge, since the search stops where PBEsol shows no level of the defect's own for more holes, so such a state isn't ruled out. That near the conduction-band bottom, and at so high a charge, (−1/−2) may not lie in the gap at all, given the error of the correction for the cell's size.", "With the Fermi level at the valence-band top, the formation energy is 8.62 eV at a charge of −4. By these runs that charge is never stable, and in a larger cell the defect may not keep it.", "At a charge of −3, where it isn't stable, the last carriers may be the band's own, which only so small a cell holds near the defect. The level (−1/−2) lies inside r²SCAN's own conduction band, and would leave the gap if it moved with that edge to HSE06's.", "The chemical potentials rest on energies at 0 K in r²SCAN, by our DFT code, of the elements, the host and any competing phases, each relaxed within its symmetry and searched for lower magnetic states in small cells. Those phases were picked from lists of known and predicted crystals by earlier calculations and learned potentials' estimates, so one may have been missed. Unmeasured cells that seem to be only the host with a little of the guest weren't counted."], "on HSE06": ["Our DFT code then relaxed the perfect cell and eight of the defect's structures in HSE06, on the same lattice. The perfect cell's atoms hardly moved. The valence-band top is the perfect cell's highest level, moved by HSE06's step from its k-point to the true top, and the gap of 1.1 eV is HSE06's by our DFT code.", "At each structure's end our DFT code searched for a lower electronic state, with the net spin free. The atoms were held in that search, so it can miss a state that is lower only once they have moved. At a charge of 0 the state that counts is that search's, with four unpaired electrons, and lies 0.89 eV below the state with no net spin from which the search began, which is part of its gain on relaxing. At a charge of −1 the state that counts is that search's, with three unpaired electrons, and lies 0.35 eV below the state with one unpaired electron from which the search began, which is part of its gain on relaxing. At a charge of −4 the state that counts is that search's, with two unpaired electrons, and lies 0.51 eV below the state with no net spin from which the search began, which is part of its gain on relaxing.", "At a charge of −2 the defect was also relaxed from the structure and spin that it has in DD-RSH-CAM, which gave the state that counts, whose gain on relaxing is from there.", "With r²SCAN, VASP also relaxed the states that are stable or nearly so in a larger supercell, of 128 atoms whose images lie 15.7 Å apart, and corrected them likewise. That changed their energies by 0.00 eV at 0, +0.22 eV at −1 and +0.23 eV at −2. In that cell they and the perfect crystal were last relaxed with four k-points in place of one, which by itself changed their energies by up to 0.13 eV. HSE06 wasn't run in that cell, and its energies at those charges are given the same changes. A still larger cell might move a level by up to as much again, either way. Any other charge takes the change of the nearest one that was repeated. But the hybrid's state takes +0.19 eV at −1 and +0.01 eV at −2 instead, which is r²SCAN's change for another of its structures or spins.", "As the Fermi level rises through the gap, the defect's charge goes from 0 to −1, then −2. (0/−1) lies 0.62 eV above the valence-band top and 0.47 eV below the conduction-band bottom. (−1/−2) lies 0.79 eV above the valence-band top and 0.30 eV below the conduction-band bottom. No positive state was found to be stable in the gap.", "Counting from the valence-band top, the study from r²SCAN's energies, in the same gap, has (0/−1) at 0.58 eV; (−1/−2) at 0.99 eV.", "At a charge of −2, with four unpaired electrons and 82% of the atoms' spin on one Fe, it has 4 Si at 2.34 Å, where Ge had 4 Si at 2.40 Å. At a charge of −1, with three unpaired electrons and 87% of the atoms' spin on one Fe, it has 4 Si at 2.36 Å, where Ge had 4 Si at 2.40 Å. At a charge of 0, with four unpaired electrons and 84% of the atoms' spin on one Fe, it has 4 Si at 2.38 to 2.41 Å, where Ge had 4 Si at 2.40 Å.", "The defect's own relaxation in HSE06 gained 0.91 eV at 0, 0.47 eV at −1, 0.06 eV at −2, 0.06 eV at −3 and 0.52 eV at −4.", "At a charge of −1 the defect can capture a hole from the valence-band top, which frees 0.62 eV. The atoms then move, by 1.0 amu^½ Å in mass-weighted distance, and give 0.07 eV to phonons, so the emission peaks at 0.55 eV. They relax too little within the cell for the phonons' energy to be told from noise, but by a classical estimate the band is 0.14 eV wide at half its height at 300 K. As it came, that energy is 36 meV, for a Huang–Rhys factor of 2.0, which is only for information. The two states' parabolas cross 1.1 eV up, which is the classical barrier to capture without light. Any error in HSE06's gap passes into these energies. This isn't the light of a transition within Fe's own d or f shells, which wasn't calculated. With so little relaxation the barrier can't be told from noise either. This hybrid's light, as it's calculated here, wasn't checked against measurement. This capture's relaxation rests on one k-point in the first supercell, and has no usable check on more. ", "Where Fe has a partly filled d or f shell, its levels are less sure, since its starting structures and spins come from semilocal functionals, and a hybrid too can misplace such a shell. No run was made at a positive charge, since the search stops where PBEsol shows no level of the defect's own for more holes, so such a state isn't ruled out. That near the conduction-band bottom, and at so high a charge, (−1/−2) may not lie in the gap at all, given the error of the correction for the cell's size.", "The charge −1 is stable by only 0.09 eV, which is within this method's error, so it may not be stable at all."], "on DD-RSH-CAM": ["Our DFT code then relaxed the perfect cell and eight of the defect's structures in DD-RSH-CAM, on the same lattice. The perfect cell's atoms hardly moved. The valence-band top is the perfect cell's highest level, moved by DD-RSH-CAM's step from its k-point to the true top, and the gap of 1.0 eV is DD-RSH-CAM's by our DFT code. DD-RSH-CAM's share of exact exchange falls from 100% at short range to 8% at long range, which is the inverse of the crystal's electronic permittivity, and is half way between at 0.4 Å.", "At each structure's end our DFT code searched for a lower electronic state, with the net spin free. The atoms were held in that search, so it can miss a state that is lower only once they have moved. At a charge of 0 the state that counts is that search's, with four unpaired electrons, and lies 2.95 eV below the state with no net spin from which the search began, which is part of its gain on relaxing. At a charge of −1 the state that counts is that search's, with three unpaired electrons, and lies 1.20 eV below the state with one unpaired electron from which the search began, which is part of its gain on relaxing. At a charge of −2 the state that counts is that search's, with four unpaired electrons, and lies 0.69 eV below the state with two unpaired electrons from which the search began, which is part of its gain on relaxing.", "At a charge of −2 the defect was also relaxed from the structure and spin that it has in HSE06, which gave no clearly lower state that it holds tightly.", "With r²SCAN, VASP also relaxed the states that are stable or nearly so in a larger supercell, of 128 atoms whose images lie 15.7 Å apart, and corrected them likewise. That changed their energies by 0.00 eV at 0, +0.22 eV at −1 and +0.23 eV at −2. In that cell they and the perfect crystal were last relaxed with four k-points in place of one, which by itself changed their energies by up to 0.13 eV. DD-RSH-CAM wasn't run in that cell, and its energies at those charges are given the same changes. A still larger cell might move a level by up to as much again, either way. Any other charge takes the change of the nearest one that was repeated. But the hybrid's state takes +0.19 eV at −1 and +0.01 eV at −2 instead, which is r²SCAN's change for another of its structures or spins.", "As the Fermi level rises through the gap, the defect's charge goes from 0 to −1, then −2. (0/−1) lies 0.68 eV above the valence-band top and 0.33 eV below the conduction-band bottom. (−1/−2) lies 0.76 eV above the valence-band top and 0.25 eV below the conduction-band bottom. No positive state was found to be stable in the gap.", "Counting from the valence-band top, the study from r²SCAN's energies, in HSE06's gap of 1.1 eV, has (0/−1) at 0.58 eV; (−1/−2) at 0.99 eV. That puts (0/−1) 0.52 eV and (−1/−2) 0.11 eV below HSE06's conduction-band bottom.", "At a charge of −2, with four unpaired electrons and 92% of the atoms' spin on one Fe, it has 4 Si at 2.39 Å, where Ge had 4 Si at 2.40 Å. At a charge of −1, with three unpaired electrons and 85% of the atoms' spin on one Fe, it has 4 Si at 2.40 to 2.43 Å, where Ge had 4 Si at 2.40 Å. At a charge of 0, with four unpaired electrons and 93% of the atoms' spin on one Fe, it has 4 Si at 2.42 to 2.46 Å, where Ge had 4 Si at 2.40 Å.", "In DD-RSH-CAM some of the charge is in a band at a charge of −3 and −4, so those are left out.", "The defect's own relaxation in DD-RSH-CAM gained 3.17 eV at 0, 1.58 eV at −1 and 1.21 eV at −2. At a charge of 0 a carrier has a wide orbital, which in so small a cell gains up to 0.14 eV too much by exchange with itself, so it may be bound that much less.", "The following capture's numbers are only for information, and aren't settled, since a carrier has a wide orbital, which so small a cell confines. At a charge of −1 the defect can capture a hole from the valence-band top, which frees 0.68 eV. The atoms then move, by 0.8 amu^½ Å in mass-weighted distance, and give 0.04 eV to phonons, so the emission peaks at 0.63 eV. They relax too little within the cell for the phonons' energy to be told from noise, but by a classical estimate the band is 0.11 eV wide at half its height at 300 K. As it came, that energy is 37 meV, for a Huang–Rhys factor of 1.2, which is only for information. The two states' parabolas cross 2.3 eV up, which is the classical barrier to capture without light. Any error in DD-RSH-CAM's gap passes into these energies.", "Where Fe has a partly filled d or f shell, its levels are less sure, since its starting structures and spins come from semilocal functionals, and a hybrid too can misplace such a shell. No run was made at a positive charge, since the search stops where PBEsol shows no level of the defect's own for more holes, so such a state isn't ruled out. That near the conduction-band bottom, and at so high a charge, (−1/−2) may not lie in the gap at all, given the error of the correction for the cell's size.", "The charge −1 is stable by only 0.04 eV, which is within this method's error, so it may not be stable at all."]}, "run_times": ["HSE06 single point, with a search for lower states, in our DFT code, 2 runs (54 atoms): 16 to 17 s each on one H200.", "HSE06 relaxation, with a search for lower states, in our DFT code, 8 runs (54 atoms): 9 to 43 s each on one H200.", "HSE06 band edges of the host in our DFT code (2 atoms): 6 s on 16 vCPUs (AMD EPYC).", "HSE06 relaxation, with a search for lower states, in our DFT code (54 atoms): 49 s on one H100.", "DD-RSH-CAM single point, with a search for lower states, in our DFT code (54 atoms): 19 s on one H100.", "DD-RSH-CAM relaxation, with a search for lower states, in our DFT code, 8 runs (54 atoms): 12 to 143 s each on one H200.", "DD-RSH-CAM band edges of the host in our DFT code (2 atoms): 13 s on 16 vCPUs (AMD EPYC).", "DD-RSH-CAM relaxation, with a search for lower states, in our DFT code (54 atoms): 51 s on one H100.", "DD-RSH-CAM single point, with a search for lower states, in our DFT code (54 atoms): 42 s on one H200.", "HSE06 single point of a reference in our DFT code, 2 runs (1 to 2 atoms): 22 to 43 s each on 8 vCPUs (AMD EPYC).", "r²SCAN single point, with a search for lower states, in our DFT code, 4 runs (54 atoms): 86 to 223 s each on 8 vCPUs (AMD EPYC, Intel Xeon).", "r²SCAN single point of a reference in our DFT code, 2 runs (1 to 2 atoms): 3 to 4 s each on 8 vCPUs (AMD EPYC).", "G₀W₀ of the host in our DFT code (2 atoms): 8 s on 16 vCPUs (AMD EPYC).", "G₀W₀ of a doped supercell in our DFT code (54 atoms): 52 s on 16 vCPUs (Intel Xeon)."]}